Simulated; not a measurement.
{"formula": "BaMnAsF", "space_group": "P4/nmm", "property": "shifts of the vibrations at Γ with pressure", "method": {"name": "harmonic modes at Γ, from force constants by displacements in r²SCAN, in cells with 2% less and more volume, with the shape and atoms relaxed, in the same magnetic order", "program": "The DFT code, with our own scripts for the modes and their slopes", "known_error": "We haven't tested a magnet's slopes against measurement, but in 14 insulators without moments, half of 62 measured slopes, all under 10 cm⁻¹ per GPa, were met within 0.4."}, "notes": ["A Grüneisen parameter is −d ln ν/d ln V, and a slope is that times the frequency over the bulk modulus, both at zero pressure and 0 K.", "In our tests, two codes' Grüneisen parameters differed by up to 0.15 for lines above 170 cm⁻¹, and mostly by up to 0.4 for those from 90 to 150, and none under 90 was compared. For a line near 90 cm⁻¹ that pressure softens fast, they were −5.9 and −4.4.", "Polar modes are taken at their transverse frequencies.", "The remaining notes are on the crystal's structure and ground state.", "r²SCAN can choose the wrong magnetic order, or give one to a crystal that really has none."], "caution": "The crystal's structure or ground state is in some doubt; see the notes after the results.", "structure": {"origin_choice": 2, "cell": {"a": 4.266, "c": 9.606}, "sites": [["Ba", "2c", 0.25, 0.25, 0.3391], ["Mn", "2a", 0.75, 0.25, 0], ["As", "2c", 0.25, 0.25, 0.8492], ["F", "2b", 0.75, 0.25, 0.5]], "relaxed_in": "r²SCAN", "starting_structure": "a calculated one from the Open Quantum Materials Database"}, "values": {"highest_mode_slope_cm-1_per_GPa": 5.8, "highest_mode_gruneisen_parameter": 1.14, "least_gruneisen_parameter_of_modes_from_50_cm-1": 0.9, "modes": [{"frequency_cm-1": 69, "symmetry": "Eu", "allowed_in": "infrared", "gruneisen_parameter": 3.2, "slope_cm-1_per_GPa": 4.2, "kinetic_energy_and_motion": "Ba 40%, As 28%, Mn 27%"}, {"frequency_cm-1": 82, "symmetry": "Eg", "allowed_in": "Raman", "gruneisen_parameter": 1.1, "slope_cm-1_per_GPa": 1.6, "kinetic_energy_and_motion": "Ba 92%"}, {"frequency_cm-1": 89, "symmetry": "A2u", "allowed_in": "infrared", "gruneisen_parameter": 2.2, "slope_cm-1_per_GPa": 3.8, "kinetic_energy_and_motion": "Ba 45%, As 35%, Mn 19%"}, {"frequency_cm-1": 116, "symmetry": "Eg", "allowed_in": "Raman", "gruneisen_parameter": 0.9, "slope_cm-1_per_GPa": 2.1, "kinetic_energy_and_motion": "As 62%, Mn 32%"}, {"frequency_cm-1": 132, "symmetry": "A1g", "allowed_in": "Raman", "gruneisen_parameter": 1.1, "slope_cm-1_per_GPa": 2.8, "kinetic_energy_and_motion": "Ba 84%, As 16%"}, {"frequency_cm-1": 161, "symmetry": "B1g", "allowed_in": "Raman", "gruneisen_parameter": 1.4, "slope_cm-1_per_GPa": 4.1, "kinetic_energy_and_motion": "Mn 100%; stretches Mn–As"}, {"frequency_cm-1": 175, "symmetry": "A1g", "allowed_in": "Raman", "gruneisen_parameter": 0.97, "slope_cm-1_per_GPa": 3.2, "kinetic_energy_and_motion": "As 84%, Ba 16%"}, {"frequency_cm-1": 204, "symmetry": "Eu", "allowed_in": "infrared", "gruneisen_parameter": 1.37, "slope_cm-1_per_GPa": 5.3, "kinetic_energy_and_motion": "Mn 45%, As 38%; stretches Mn–As"}, {"frequency_cm-1": 205, "symmetry": "B1g", "allowed_in": "Raman", "gruneisen_parameter": 1.65, "slope_cm-1_per_GPa": 6.3, "kinetic_energy_and_motion": "F 100%; stretches Ba–F"}, {"frequency_cm-1": 206, "symmetry": "Eu", "allowed_in": "infrared", "gruneisen_parameter": 1.6, "slope_cm-1_per_GPa": 6.2, "kinetic_energy_and_motion": "F 75%; stretches Ba–F"}, {"frequency_cm-1": 208, "symmetry": "Eg", "allowed_in": "Raman", "gruneisen_parameter": 1.47, "slope_cm-1_per_GPa": 5.7, "kinetic_energy_and_motion": "Mn 67%, As 32%; stretches Mn–As"}, {"frequency_cm-1": 227, "symmetry": "A2u", "allowed_in": "infrared", "gruneisen_parameter": 1.19, "slope_cm-1_per_GPa": 5.1, "kinetic_energy_and_motion": "Mn 53%, As 27%, F 19%; stretches Mn–As"}, {"frequency_cm-1": 258, "symmetry": "Eg", "allowed_in": "Raman", "gruneisen_parameter": 1.29, "slope_cm-1_per_GPa": 6.3, "kinetic_energy_and_motion": "F 98%; stretches Ba–F"}, {"frequency_cm-1": 273, "symmetry": "A2u", "allowed_in": "infrared", "gruneisen_parameter": 1.14, "slope_cm-1_per_GPa": 5.8, "kinetic_energy_and_motion": "F 73%; stretches Ba–F"}], "bulk_modulus_GPa": 53, "percent_change_of_axes_for_1_percent_of_volume": {"a": 0.3, "c": 0.39}}, "ground_state": {"method": "r²SCAN", "program": "dft", "energy_above_hull_meV_per_atom": 0, "magnetic_order": "antiferromagnetic"}, "notes_on_the_results": {"notes": ["A separate calculation of its harmonic spectrum, by frozen waves, found no imaginary mode at its own wavevectors.", "The remaining notes are on the crystal's structure and ground state.", "Without a U, the gap in r²SCAN of a compound with moments on an open d shell can be several times too narrow."]}, "run_times": {"this_property": ["r²SCAN relaxation in a fixed cell, 5 runs (8 atoms, 216 k-points, spin-polarised): from 11 s (1 step) to 19 s (3 steps) on 16 vCPUs (AMD EPYC), summing to 74 s.", "r²SCAN finite-difference Γ-point phonons with their ground state, 3 runs (8 atoms, 128 k-points, spin-polarised): 70 to 83 s each on 16 vCPUs (AMD EPYC), summing to 3.8 min.", "Together these used 81 vCPU-minutes."]}}